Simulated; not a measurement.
{"reaction": "TiF4(OH2) → TiF4 + H2O", "what": "Loss of OH2 from aquatetrafluorotitanium as a neutral molecule, in the gas", "ligands": {"OH2": "aqua"}, "about": "Each species is calculated as one uncharged molecule in vacuum, in its lowest form found, whatever its form in a real solid, liquid or vapour. Molecules are chosen to fill series, and some have never been made.", "series": ["Loss of OH2 from MF4(OH2) as a neutral molecule, in the gas", "Loss of L from TiF4L as a neutral molecule, in the gas", "Loss of OH2 from Ti(OH2)Z4 as a neutral molecule, in the gas"], "method": {"program": "The DFT code, in Gaussian basis sets, with all electrons and scalar relativity (X2C).", "structures": "Shapes, conformers and spins were searched with the learned potential OrbMol-v2. The lowest few of each spin were then relaxed in PBE0-D3(BJ), which also gave the harmonic vibrations. That used x2c-TZVPPall on C and H, and the energies' basis on other atoms.", "energies": "Single points on those structures, each with a search for lower electronic states, in x2c-TZVPPall (quadruple zeta from K on) with added diffuse functions, and with no counterpoise correction. Open shells are unrestricted, and so is a singlet where that lowers it. Each species has the spin that is lowest in ωB97M-V, which is the main method. ωB97M(2) is a double hybrid.", "CCSD(T)": "On restricted Hartree–Fock orbitals, in x2c-TZVPPall, plus MP2's change on going to x2c-QZVPPall with added diffuse functions. Hf to Hg instead have cc-pwCVTZ-PP and cc-pwCVQZ-PP, with core potentials. The valence is correlated, with any shells just under it, and the rest is frozen. It isn't extrapolated to a complete basis.", "thermal_terms": "An ideal gas at 1 bar, of rigid rotors with PBE0-D3(BJ)'s unscaled harmonic vibrations. The entropy of modes under about 100 cm⁻¹ is damped by Grimme's formula. Only one conformer counts, so entropies and free energies of floppy molecules are rough. All the methods share these terms, and the spin–orbit shift.", "charges_and_bond_orders": "Intrinsic charges and spin populations come from the DFT code's own form of intrinsic atomic orbitals, and bond orders are Wiberg–Mayer indices in similar orbitals.", "spin_orbit_coupling": "Only degenerate radicals' first-order lowering is counted, from their PBE0 orbitals, or for a free atom from the DFT code's built-in PBE atom."}, "check_against_measurements": "This reaction counts as unchecked, as the check had too few cases like it. On 25 measured binding enthalpies of neutral ligands (mostly CO on transition metals, and amines and ethers on group 13), ωB97M-V is off by a mean of 13 kJ/mol (12%), and misses the marks that were set beforehand.", "check_of_the_search": "Of 139 random reactions that were searched again, with 2.5 times the effort and other random starts, 0 of 263 species and 2 of 32 saddles came out over 4 kJ/mol lower. The largest fall in a barrier was 41 kJ/mol (13%). The reaction enthalpies moved by a mean of 0.1 kJ/mol (0.04%). That leaves out 1 whose repeat hadn't ended.", "products_less_reactants": {"enthalpy_at_298_K_kJ_per_mol": {"ωB97M-V": 47.3, "PBE0-D3(BJ)": 43.4, "r²SCAN-D4": 49.4, "ωB97M(2)": 46.9, "CCSD(T)": 50.0}, "agreement": "The 5 values agree on its sign. They span 7 kJ/mol, or 14% of ωB97M-V's.", "its_parts_kJ_per_mol": {"ωB97M-V electronic energy": 54.1, "spin–orbit shift": 0.0, "PBE0-D3(BJ) zero-point energy": -9.3, "heating to 298 K": 2.5}, "PBE0-D3(BJ)_entropy_at_298_K_J_per_mol_K": 117, "ωB97M-V_Gibbs_energy_at_1_bar_kJ_per_mol": {"298 K": 12, "500 K": -12, "700 K": -35}, "D3(BJ)_dispersion's_part_of_PBE0's_value_kJ_per_mol": 4.9}, "the_broken_bond_in_PBE0-D3(BJ)": {"ligand": "OH2", "distances_Å": {"Ti–O": 2.295}, "bond_order": 0.21, "relaxed_force_constant_N_per_m": 49, "ligand's_intrinsic_charge_e": 0.1, "ligand's_Bader_charge_e": 0.06, "electronic_energy_to_part_the_unrelaxed_fragments_kJ_per_mol": 77, "their_relaxation_afterwards_kJ_per_mol": {"the rest": -26, "the ligand": 0}}, "ceilings_on_the_rate": {"method": "A rough ceiling, as no path was searched: the equilibrium constant, times the rate at which the two products would rejoin if every collision of hard spheres 5 Å across did so, and at most kT/h. A barrier to rejoining, a change of spin or the need to line up makes the real rate lower, perhaps by powers of ten. It's the forward rate alone, in the high-pressure limit, so a small molecule at a reactor's pressure can be far slower, and a surface far faster. The rates aren't checked against measurements, and an error of 10 kJ/mol changes one 8-fold at 300 °C. The methods share their entropies, whose error can be tenfold too, and isn't in the spread.", "200 °C": {"log10_of_the_rate_per_s": {"ωB97M-V": 10.9, "PBE0-D3(BJ)": 11.4, "r²SCAN-D4": 10.7, "ωB97M(2)": 11.0, "CCSD(T)": 10.6}, "spread_across_methods_in_powers_of_ten": 0.7, "in_ωB97M-V": {"set_by": "the products' parting", "ΔH_kJ_per_mol": 45, "log10_of_the_prefactor_of_exp(−ΔH/RT)_per_s": 15.9}}, "300 °C": {"log10_of_the_rate_per_s": {"ωB97M-V": 11.8, "PBE0-D3(BJ)": 12.1, "r²SCAN-D4": 11.6, "ωB97M(2)": 11.8, "CCSD(T)": 11.5}, "spread_across_methods_in_powers_of_ten": 0.6, "in_ωB97M-V": {"set_by": "the products' parting", "ΔH_kJ_per_mol": 44, "log10_of_the_prefactor_of_exp(−ΔH/RT)_per_s": 15.8}}, "400 °C": {"log10_of_the_rate_per_s": {"ωB97M-V": 12.4, "PBE0-D3(BJ)": 12.7, "r²SCAN-D4": 12.2, "ωB97M(2)": 12.4, "CCSD(T)": 12.2}, "spread_across_methods_in_powers_of_ten": 0.5, "in_ωB97M-V": {"set_by": "the products' parting", "ΔH_kJ_per_mol": 42, "log10_of_the_prefactor_of_exp(−ΔH/RT)_per_s": 15.7}}}, "species": [{"species": "TiF4(OH2)", "name": "aquatetrafluorotitanium", "formula": "H2F4OTi", "spin": "singlet", "starts_relaxed": {"by the learned potential": 40, "by DFT, until clearly higher": 4}, "in_PBE0-D3(BJ)": {"bonds_to_the_centre": [{"ligand": "F", "count": 2, "distances_Å": {"Ti–F": 1.747}, "bond_order": 0.9, "relaxed_force_constant_N_per_m": 450, "ligand's_intrinsic_charge_e": -0.44}, {"ligand": "F", "count": 2, "distances_Å": {"Ti–F": 1.768}, "bond_order": 0.82, "relaxed_force_constant_N_per_m": 381, "ligand's_intrinsic_charge_e": -0.49}, {"ligand": "OH2", "count": 1, "distances_Å": {"Ti–O": 2.295}, "bond_order": 0.21, "relaxed_force_constant_N_per_m": 49, "ligand's_intrinsic_charge_e": 0.1}], "angles_degrees": {"F–Ti–F": [99, 101, 116, 120], "F–Ti–O": [78, 84, 175]}, "centre's_charge_e": {"intrinsic": 1.77, "Bader": 2.5}, "dipole_moment_D": 4.25, "highest_filled_level_eV": -10.92, "orbital_gap_eV": 8.4, "zero_point_energy_kJ_per_mol": 90.9, "entropy_at_298_K_J_per_mol_K": 378, "strongest_harmonic_infrared_bands_[cm⁻¹,km/mol]": [[425, 221], [757, 254], [773, 290], [787, 289], [3936, 129]], "atoms_Å": "Ti 0.000 0.000 0.000; F 0.914 -1.486 0.101; F -1.624 -0.643 0.274; F 0.689 0.912 1.322; F 0.474 0.518 -1.623; O -1.295 1.872 -0.289; H -2.231 1.678 -0.197; H -1.170 2.261 -1.158"}}, {"species": "TiF4", "name": "titanium tetrafluoride", "formula": "F4Ti", "spin": "singlet", "starts_relaxed": {"by the learned potential": 16, "by DFT, until clearly higher": 3}, "in_PBE0-D3(BJ)": {"bonds_to_the_centre": [{"ligand": "F", "count": 4, "distances_Å": {"Ti–F": 1.741}, "bond_order": 0.9, "relaxed_force_constant_N_per_m": 475, "ligand's_intrinsic_charge_e": -0.45}], "angles_degrees": {"F–Ti–F": [109]}, "centre's_charge_e": {"intrinsic": 1.79, "Bader": 2.48}, "dipole_moment_D": 0.0, "highest_filled_level_eV": -12.5, "orbital_gap_eV": 9.49, "zero_point_energy_kJ_per_mol": 25.0, "entropy_at_298_K_J_per_mol_K": 307, "strongest_harmonic_infrared_bands_[cm⁻¹,km/mol]": [[219, 54], [805, 778]], "atoms_Å": "Ti 0.000 0.000 0.000; F 1.258 -0.965 -0.717; F 0.548 1.645 0.156; F -0.392 -0.633 1.573; F -1.415 -0.046 -1.013"}}, {"species": "H2O", "name": "water", "formula": "H2O", "smiles": "O", "spin": "singlet"}], "run_times": ["search over shapes, conformers and spins, with the learned potential OrbMol-v2, 3 runs (3 to 8 atoms): 13 to 82 s each on 4 vCPUs (AMD EPYC).", "PBE0-D3(BJ) relaxations and vibrations, in the DFT code, 3 runs (3 to 8 atoms): 7 to 333 s each on 4 vCPUs (AMD EPYC).", "single points in four functionals, with PBE0's charges and bond orders, in the DFT code, 3 runs (3 to 8 atoms): 13 to 83 s each on 4 vCPUs (AMD EPYC).", "CCSD(T) in a triple-zeta basis, and MP2 in a quadruple-zeta one, in the DFT code, 2 runs (5 to 8 atoms): 19 to 97 s each on 8 vCPUs (AMD EPYC).", "CCSD(T) in a triple-zeta basis, and MP2 in a quadruple-zeta one, in the DFT code (3 atoms): 3 s on 4 vCPUs (AMD EPYC).", "PBE0-D3(BJ) single points of the two unrelaxed fragments, in the DFT code (5 atoms): 9 s on 4 vCPUs (AMD EPYC)."]}